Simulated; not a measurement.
{"formula": "Mg2CoGa3", "space_group": "P6_3/mmc", "property": "relaxed structure and formation energy", "method": {"name": "r²SCAN", "program": "dft", "known_error": "On magnetic metals in our tests, it missed measured formation enthalpies by 0.08 eV per atom and volumes by 2% on average. Its competing phases and elements may have used any of our builds. Put on one zero, their energies agreed within 0.13 meV per atom in nine of ten, but about one magnetic run in fifty ended in another state."}, "notes": ["A learned potential took the relaxation's first steps, and DFT finished it. No distortion of lower symmetry was looked for, except any that an order of spins or orbitals brings, so the crystal may be unstable against one.", "The hull is built from a list of measured and predicted phases of these elements, in the same method. Most of those were relaxed by a learned potential and then loosely by DFT, which in a few left the potential's cell as it was.", "In our tests the cohesive energies of 22 transition metals missed by 0.4 eV per atom on average, and a compound carries its elements' errors in proportion.", "The states at the Fermi level are averaged over about 0.1 eV.", "The formation energy is relative to hcp Mg, ferromagnetic fcc Co (lower in r²SCAN than its usual form) and α-Ga.", "r²SCAN puts the magnetic metals Cr, Fe and Co too low in energy beside many of their compounds, so one that has been made can seem unstable, most of all where that element is among its competing phases. In our tests, the formation energies of CoSb, Co₂P, Zr₂Co, HfCo₂, FeGe, FeSi and Cr₃Si lay about 0.1 to 0.2 eV per atom above measured ones, but those of Pt's alloys with Cr or Fe (CrPt₃, FePt, FePt₃ and Fe₃Pt) lay about as far below."], "caution": "Some of these results are doubtful; see the notes after them.", "structure": {"cell": {"a": 5.181, "c": 8.095}, "sites": [["Mg", "4f", "1/3", "2/3", 0.0519], ["Co", "2a", 0, 0, 0], ["Ga", "6h", 0.836, 0.672, 0.25]], "relaxed_in": "r²SCAN", "before_relaxation": {"source": "a calculated one from the Alexandria database", "space_group": "P6_3/mmc", "cell": {"a": 5.269, "c": 8.098}, "sites": [["Mg", "4f", "1/3", "2/3", 0.0541], ["Co", "2a", 0, 0, 0], ["Ga", "6h", 0.8353, 0.6706, 0.25]]}}, "values": {"formation_energy_eV_per_atom": -0.163, "energy_above_hull_meV_per_atom": 40, "cohesive_energy_eV_per_atom": 2.94, "band_gap_eV": 0.0, "states_at_fermi_level_per_eV_per_atom": 0.42, "unenhanced_sommerfeld_coefficient_mJ_per_K2_per_mol_of_atoms": 0.99, "density_g_per_cm3": 5.59, "volume_Å3_per_atom": 15.68, "magnetic_order": "ferromagnetic", "kind_of_order_is_decided_in_this_method": true, "net_moment_μB_per_formula_unit": 0.4, "dimensions_of_bonding": 3, "is_polar": false, "nearest_neighbours_Å": {"Co–Ga": 2.5, "Mg–Ga": 2.88}, "neighbours": {"Mg": "9 Ga (3 at 2.88 and 6 at 3.05 Å), 3 Co at 3.02 Å and 4 Mg (3 at 3.11 and 1 at 3.21 Å)", "Co": "6 Ga at 2.50 Å and 6 Mg at 3.02 Å [icosahedron]", "Ga": "2 Co at 2.50 Å, 4 Ga (2 at 2.55 and 2 at 2.63 Å) and 6 Mg (2 at 2.88 and 4 at 3.05 Å) [icosahedron]"}, "lowest_mixture_of_other_formulas": [{"formula": "MgCoGa2", "space_group": "P2_1/c", "share_of_atoms": 0.667, "formation_energy_eV_per_atom": -0.219, "structure_is_from": "OQMD"}, {"formula": "MgGa", "space_group": "Cmcm", "share_of_atoms": 0.333, "formation_energy_eV_per_atom": -0.173, "structure_is_by_analogy": true}], "energy_above_that_mixture_meV_per_atom": 40}, "notes_on_the_results": {"notes": ["Another structure of this formula, one built by analogy with a form of Mg₂MnGa₃, in space group Cmcm, lies 13 meV per atom below the crystal. That structure has a formation energy of −0.177 eV per atom and 15.7 Å³ per atom, and is listed with 12 atoms in its primitive cell. On its own mesh of k-points, that structure's gap is zero in r²SCAN.", "DFT often gives a metal weak moments that the real one lacks, so this one's may not be real."]}, "run_times": {"relaxation_and_ground_state": ["The learned potential PET-OMat, first guess at the structure, which DFT may not use (12 atoms): 8 s on 4 vCPUs (AMD EPYC).", "r²SCAN single point, 5 runs (12 atoms): from 15 s (320 k-points, light settings) to 27 s (384 k-points, spin-polarised, light settings) on 4 vCPUs (Intel Xeon), summing to 1.7 min.", "r²SCAN single point, 6 runs (spin-polarised): from 10 s (12 atoms, 8×8×8 k-mesh, light settings) to 70 s (24 atoms, 256 k-points, light settings) on 16 vCPUs (Intel Xeon), summing to 3.4 min.", "r²SCAN relaxation, 4 runs (12 atoms): from 10 s (245 k-points, spin-polarised, 6 steps) to 28 s (600 k-points, spin-polarised, 4 steps) on 16 vCPUs (Intel Xeon), summing to 62 s.", "r²SCAN single point (12 atoms, 320 k-points, spin-polarised, light settings): 44 s on 16 vCPUs (Intel Xeon).", "r²SCAN single point with band energies (12 atoms, 600 k-points, bands at 125 k-points, spin-polarised): 20 s on 16 vCPUs (Intel Xeon).", "Together these used 96 vCPU-minutes."]}}